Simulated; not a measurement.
{"formula": "La5Pt2Sb", "space_group": "I4/mcm", "property": "electric field gradients and quadrupole couplings", "method": {"name": "r²SCAN", "program": "dft", "known_error": "These runs use the DFT code's usual PAW data, as the ground state did."}, "notes": ["The gradients are for atoms at rest. Vzz is the tensor's principal value of largest size. A coupling is the size of eQVzz/h, for the isotope's tabulated quadrupole moment Q (Stone, IAEA, INDC(NDS)-0833, 2021). A site's number counts its element's sites in the structure's order.", "Spin–orbit coupling is left out, which can move the gradients at and beside Pt and Sb. In our tests it moved some heavy elements' by next to nothing, and Bi's in Bi₂Se₃ by over half.", "We haven't compared a gradient at Pt with measurement, so the known error doesn't cover it.", "The gradients are those of the magnetic state, whose order, uneven filling of the orbitals or slight distortion can give a site a gradient or an asymmetry that the structure's symmetry forbids. Where it makes a site's atoms differ, the largest is given. An NQR line leaves out the hyperfine field of that order, which would split it."], "caution": "Some of these results are doubtful; see the notes after them.", "values": {"sites": {"La1": {"Vzz_1e21_V_per_m2": 4.03, "asymmetry": 0.0, "isotope": "139La", "quadrupole_coupling_size_MHz": 20.1, "highest_NQR_line_MHz": 4.31}, "La2": {"Vzz_1e21_V_per_m2": 4.76, "asymmetry": 0.13, "isotope": "139La", "quadrupole_coupling_size_MHz": 23.7, "highest_NQR_line_MHz": 5.07}, "Pt": {"Vzz_1e21_V_per_m2": 2.93, "asymmetry": 0.54, "Vzz_axis": "along c"}, "Sb": {"Vzz_1e21_V_per_m2": -1.74, "asymmetry": 0.0, "isotope": "121Sb", "quadrupole_coupling_size_MHz": 22.8, "highest_NQR_line_MHz": 6.83}}}, "structure": {"cell": {"a": 8.287, "c": 13.927}, "sites": [["La", "4c", 0, 0, 0], ["La", "16l", 0.1564, 0.6564, 0.1372], ["Pt", "8h", 0.3581, 0.8581, 0], ["Sb", "4a", 0, 0, 0.25]], "relaxed_in": "r²SCAN", "starting_structure": "a calculated one from the Alexandria database"}, "ground_state": {"method": "r²SCAN", "program": "dft", "energy_above_hull_meV_per_atom": 27, "magnetic_order": "ferromagnetic", "kind_of_order_is_decided_in_this_method": false}, "notes_on_the_results": {"notes": ["By Löwdin's projections in the DFT code, Pt's d orbitals hold 8.91 electrons, and dxy + dx²−y² − (dxz + dyz)/2 − dz² is −0.02, with z along the axis of Vzz. These counts move charge from anions to cations, so they compare only between sites with like neighbours, and to about 0.03 electron. A positive imbalance makes Vzz more positive, but uneven p orbitals, which aren't counted, often outweigh it.", "The gradient at Pt is what is left of large parts that cancel.", "At La1, La2 and Sb, a coarser mesh of k-points may change the gradient by up to a quarter, or by 0.04 × 10²¹ V/m² where it is small.", "The remaining notes are on the crystal's structure and ground state.", "The magnetic order is undecided, since the lowest states are too close to rank with confidence. DFT often gives a metal weak moments that the real one lacks, so this one's may not be real."]}, "run_times": {"this_property": ["r²SCAN single point with electric field gradients (16 atoms, 432 k-points, spin-polarised): 4.3 min on 16 vCPUs (Intel Xeon).", "r²SCAN single point with electric field gradients on a coarser k-mesh as a check (16 atoms, 200 k-points, spin-polarised): 6.2 min on 4 vCPUs (Intel Xeon).", "r²SCAN single point (16 atoms, 200 k-points, spin-polarised): 65 s on 16 vCPUs (AMD EPYC).", "Together these used 1.9 vCPU-hours."]}}